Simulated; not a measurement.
{"material": "amorphous Hf₀.₆Mg₀.₄O₁.₆ on monolayer MoTe₂", "family": "amorphous insulators on monolayer channels", "design": {"channel": "MoTe2", "host": "Hf", "guest": "Mg", "share": 0.4, "nitrogen": 0}, "what": "one periodic stack of amorphous Hf₀.₆Mg₀.₄O₁.₆ and monolayer MoTe₂, with two interfaces", "formula": "Hf34Mg23Mo12H8O95Te24", "method": "A stack is periodic, with one perfect trigonal prismatic sheet of 12 formula units between the two faces of a film of the insulator. The film was melted and quenched alone by the learned potential PET-MAD, with every mass set to 25 u, and four hydrogens on each face, which extra anions balance (two H₂O in an oxide). Restraints kept it within 21 Å, the anions apart, and each hydrogen on an anion near its face. That potential, with D3's dispersion, laid the sheet on the film and set the stack's height. Then r²SCAN+rVV10 relaxed its atoms for up to about eight steps at Γ, and r²SCAN at one other k-point lined up the sheet and the film's middle by the potentials at their atoms. The insulator's edges are medians over 6 cells of the glass alone, which PET-MAD quenched and r²SCAN relaxed. They are from PBE0 with 1/ε∞ of exact exchange, in one snapshot of PET-MAD's zero-point and 300 K vibrations. The sheet is cut from the 2H crystal, as r²SCAN+rVV10 relaxes that. Its edges are the free sheet's in HSE06, each moved as spin–orbit coupling moves r²SCAN's. The code is our DFT code, but for the crystal, the spin–orbit shifts and the glass's ε∞, which are VASP's.", "check_against_measurements": {"summary": "This method failed its check, against 20 barriers for holes by photoemission on MoS₂ and WS₂ of one or more layers. A change of insulator was 1.31 eV off (root mean square), where 0.5 was allowed and predicting no change gives 1.28. The values were 1.0 eV off, and the worst, one each of TiO₂ and ZnO, 2.5 eV. Three changes of channel on silica were 0.95 eV off, against 0.57. Six conduction edges by internal photoemission were from 0.4 eV too low to 1.4 eV too high. These figures are from before hydrogen was tethered to the anions in the melt. The channel's gap, which the barrier for electrons subtracts, is unchecked, as are the density, the permittivity and the bonds.", "properties": {}}, "caveats": ["The barriers rest on the dipoles of the film's faces, which the potential and the assumed amount of hydrogen set, and the standard errors leave that out. The potential feels no long-range field, and nothing keeps a film unpolarised. So a stack's barriers are for the film's middle, between faces whose own can differ by 2 eV. An insulator that is grown on a sheet may meet it quite differently, and its screening of the sheet's gap isn't included.", "A stack has a gap if r²SCAN gives it over 0.3 eV at its one k-point. The others are averaged in, and the mean is unsound if they are the majority.", "By our own rule, a cell is partly crystallised if its cations' strongest Bragg peak is over half a perfect crystal's. Glassy ones have 0.15 to 0.4 of it, and some lie between.", "The hybrid's gaps of these glasses can miss those of real films by about 2 eV either way. Silica's is 9.9 eV against a measured 8.9 (Afanas'ev and Stesmans, 2000).", "The quick quench leaves defects in some films, such as molecules of water, or silicon with under four anions."], "this_stack": {"electron_barrier_ev": 1.942, "hole_barrier_ev": 2.923, "r2scan_gap_at_one_k_point_ev": 1.52}, "mean_of_all_stacks": {"electron_barrier_ev": 2.439, "hole_barrier_ev": 2.426, "percent_with_a_gap": 100.0}, "partly_crystallised": false, "strongest_bragg_peak_of_the_cations": 0.172, "closest_pair_across_without_hydrogen": {"atoms": "Te–O", "angstrom": 2.9}, "hydrogens_on_no_anion": 0, "quench_ps": 14.4, "structure_from_learned_potential": {"lattice_angstrom": [[12.271, 0.0, 0.0], [-6.135, 10.627, 0.0], [0.0, 0.0, 25.451]], "sites_fractional": [["Mo", 0.1533, 0.6804, 0.0744], ["Te", 0.8194, 0.3477, 0.0047], ["Te", 0.8199, 0.3471, 0.1458], ["Mo", 0.32, 0.0139, 0.0741], ["Te", 0.9857, 0.6792, 0.004], ["Te", 0.9878, 0.6818, 0.1452], ["Mo", 0.1527, 0.1832, 0.0734], ["Te", 0.8187, 0.8463, 0.0039], ["Te", 0.82, 0.8474, 0.1452], ["Mo", 0.3202, 0.514, 0.0747], ["Te", 0.9853, 0.1812, 0.0034], ["Te", 0.9865, 0.1806, 0.145], ["Mo", 0.4885, 0.8472, 0.0732], ["Te", 0.153, 0.5133, 0.0042], ["Te", 0.1534, 0.5141, 0.1453], ["Mo", 0.4853, 0.3461, 0.0757], ["Te", 0.1527, 0.0137, 0.0037], ["Te", 0.1516, 0.0169, 0.1425], ["Mo", 0.653, 0.681, 0.0753], ["Te", 0.3212, 0.3482, 0.0038], ["Te", 0.318, 0.3467, 0.1453], ["Mo", 0.8203, 0.014, 0.0744], ["Te", 0.4869, 0.6791, 0.0035], ["Te", 0.4861, 0.6813, 0.1451], ["Mo", 0.6531, 0.1807, 0.0751], ["Te", 0.3199, 0.8468, 0.0037], ["Te", 0.3228, 0.8466, 0.1433], ["Mo", 0.82, 0.5142, 0.0756], ["Te", 0.4869, 0.1811, 0.0044], ["Te", 0.4851, 0.1786, 0.1458], ["Mo", 0.9851, 0.8463, 0.0741], ["Te", 0.6516, 0.5133, 0.0061], ["Te", 0.6529, 0.5138, 0.1461], ["Mo", 0.9861, 0.3473, 0.0749], ["Te", 0.6546, 0.0155, 0.0035], ["Te", 0.6531, 0.0128, 0.1447], ["O", 0.9234, 0.9094, 0.2766], ["Hf", 0.3406, 0.2267, 0.7992], ["Mg", 0.6802, 0.2811, 0.3664], ["Hf", 0.9657, 0.5073, 0.5392], ["O", 0.0365, 0.1563, 0.5051], ["O", 0.8792, 0.04, 0.7392], ["O", 0.503, 0.0678, 0.7338], ["O", 0.7839, 0.4489, 0.511], ["O", 0.1996, 0.8383, 0.4329], ["O", 0.9916, 0.3071, 0.7894], ["O", 0.4339, 0.1154, 0.6241], ["O", 0.3651, 0.3943, 0.7585], ["Mg", 0.7859, 0.0983, 0.3764], ["Hf", 0.636, 0.9295, 0.4918], ["O", 0.5005, 0.9086, 0.4327], ["Hf", 0.1616, 0.3477, 0.7578], ["Hf", 0.5219, 0.9024, 0.7571], ["O", 0.636, 0.2509, 0.4421], ["O", 0.9236, 0.7013, 0.6819], ["O", 0.632, 0.8972, 0.705], ["O", 0.7151, 0.8216, 0.6293], ["Mg", 0.3944, 0.3547, 0.6842], ["O", 0.9711, 0.0011, 0.6599], ["Mg", 0.06, 0.7982, 0.5299], ["Hf", 0.0354, 0.0193, 0.7428], ["O", 0.148, 0.1781, 0.7875], ["Mg", 0.484, 0.0001, 0.3656], ["O", 0.7705, 0.4679, 0.3763], ["O", 0.5104, 0.2792, 0.3568], ["O", 0.7675, 0.4988, 0.891], ["O", 0.4156, 0.3257, 0.5907], ["O", 0.1986, 0.6592, 0.659], ["O", 0.0768, 0.6819, 0.5818], ["O", 0.0882, 0.4837, 0.4951], ["O", 0.2527, 0.9347, 0.5423], ["O", 0.3838, 0.806, 0.3377], ["Mg", 0.5187, 0.2074, 0.688], ["O", 0.4693, 0.8896, 0.5371], ["O", 0.3632, 0.1845, 0.7204], ["Hf", 0.5327, 0.0351, 0.5936], ["O", 0.7225, 0.5756, 0.6123], ["O", 0.3026, 0.6043, 0.5751], ["O", 0.5898, 0.4439, 0.4482], ["O", 0.1906, 0.8794, 0.2324], ["O", 0.48, 0.5657, 0.3902], ["Hf", 0.7741, 0.7567, 0.3212], ["O", 0.5269, 0.7656, 0.8118], ["Mg", 0.1876, 0.206, 0.4521], ["O", 0.1115, 0.4461, 0.7072], ["Hf", 0.9446, 0.5751, 0.3331], ["Hf", 0.8074, 0.5684, 0.4449], ["Hf", 0.9975, 0.287, 0.4826], ["Hf", 0.8019, 0.8367, 0.4435], ["Hf", 0.734, 0.5628, 0.6933], ["Hf", 0.6959, 0.2527, 0.5131], ["O", 0.1789, 0.2593, 0.6892], ["Mg", 0.9825, 0.988, 0.5334], ["O", 0.7496, 0.6713, 0.4922], ["O", 0.9004, 0.3831, 0.3105], ["O", 0.1982, 0.4523, 0.3309], ["O", 0.9619, 0.6925, 0.3938], ["O", 0.8788, 0.3068, 0.534], ["Hf", 0.0767, 0.8809, 0.4042], ["O", 0.9805, 0.6413, 0.4861], ["O", 0.4874, 0.1253, 0.522], ["O", 0.2002, 0.1609, 0.2958], ["Hf", 0.2783, 0.7544, 0.5853], ["Hf", 0.9195, 0.4116, 0.7524], ["O", 0.9239, 0.1789, 0.628], ["Hf", 0.6846, 0.4509, 0.8232], ["O", 0.6774, 0.2785, 0.5954], ["O", 0.3576, 0.3196, 0.8679], ["O", 0.3213, 0.1968, 0.494], ["O", 0.0504, 0.6069, 0.7561], ["O", 0.1496, 0.9289, 0.3309], ["O", 0.3199, 0.8326, 0.7555], ["Hf", 0.7958, 0.9987, 0.666], ["O", 0.1489, 0.0825, 0.5834], ["Hf", 0.3278, 0.1296, 0.5648], ["Mg", 0.5532, 0.7122, 0.6709], ["Hf", 0.2327, 0.6426, 0.7353], ["O", 0.6532, 0.0438, 0.8014], ["Hf", 0.7467, 0.7282, 0.5713], ["O", 0.5547, 0.6105, 0.5506], ["O", 0.7358, 0.6709, 0.3966], ["O", 0.6542, 0.1183, 0.3477], ["O", 0.7929, 0.5734, 0.7701], ["Hf", 0.3774, 0.4744, 0.5776], ["O", 0.1847, 0.3578, 0.589], ["O", 0.8432, 0.4481, 0.6853], ["O", 0.3368, 0.2875, 0.3999], ["O", 0.3926, 0.0433, 0.3058], ["Mg", 0.831, 0.1423, 0.7778], ["Mg", 0.6108, 0.1775, 0.7941], ["O", 0.5838, 0.3864, 0.6809], ["O", 0.1424, 0.945, 0.7005], ["O", 0.9078, 0.8952, 0.3752], ["O", 0.8881, 0.2565, 0.4214], ["O", 0.9852, 0.8886, 0.4719], ["Hf", 0.0304, 0.3519, 0.3612], ["O", 0.5297, 0.2803, 0.8104], ["O", 0.4198, 0.5212, 0.6512], ["Hf", 0.4856, 0.7494, 0.3849], ["Mg", 0.031, 0.8256, 0.2688], ["O", 0.6252, 0.5792, 0.2969], ["O", 0.2694, 0.528, 0.787], ["O", 0.1308, 0.3291, 0.4242], ["Hf", 0.0276, 0.0544, 0.3255], ["O", 0.5883, 0.7553, 0.4553], ["Mg", 0.2634, 0.8552, 0.2984], ["Mg", 0.1612, 0.4847, 0.6305], ["O", 0.8197, 0.2384, 0.7139], ["O", 0.9725, 0.8707, 0.7817], ["O", 0.4237, 0.6969, 0.724], ["Mg", 0.1248, 0.6506, 0.4433], ["O", 0.6429, 0.8043, 0.3396], ["O", 0.9857, 0.4478, 0.6128], ["Mg", 0.2787, 0.5855, 0.4926], ["Mg", 0.3, 0.443, 0.3924], ["O", 0.2572, 0.7356, 0.5021], ["Hf", 0.5412, 0.5728, 0.4683], ["Hf", 0.3576, 0.9252, 0.4786], ["Mg", 0.0068, 0.6039, 0.6553], ["O", 0.3063, 0.6261, 0.4143], ["Mg", 0.5862, 0.4746, 0.3632], ["Hf", 0.0919, 0.189, 0.6233], ["Hf", 0.827, 0.2804, 0.6377], ["O", 0.1179, 0.6822, 0.304], ["O", 0.9406, 0.8268, 0.574], ["O", 0.951, 0.1623, 0.335], ["Hf", 0.3079, 0.1412, 0.347], ["Hf", 0.4662, 0.2467, 0.4416], ["Hf", 0.3044, 0.9915, 0.7359], ["O", 0.3608, 0.4791, 0.4916], ["O", 0.137, 0.0752, 0.395], ["Mg", 0.0117, 0.8669, 0.6449], ["O", 0.7707, 0.3472, 0.8009], ["O", 0.7652, 0.9827, 0.4329], ["O", 0.5587, 0.5295, 0.8317], ["Mg", 0.2212, 0.6235, 0.3434], ["O", 0.0485, 0.5233, 0.3851], ["O", 0.6121, 0.6231, 0.7226], ["O", 0.6849, 0.0868, 0.5287], ["O", 0.8791, 0.6731, 0.2927], ["Hf", 0.4675, 0.5855, 0.7729], ["O", 0.3827, 0.0629, 0.4149], ["O", 0.281, 0.0417, 0.8043], ["Mg", 0.9686, 0.7202, 0.7591], ["Mg", 0.6034, 0.3934, 0.6027], ["O", 0.6885, 0.0804, 0.635], ["O", 0.7764, 0.8908, 0.5227], ["O", 0.4064, 0.8845, 0.6325], ["H", 0.2349, 0.9691, 0.2277], ["H", 0.4663, 0.0932, 0.2847], ["H", 0.8696, 0.3379, 0.278], ["H", 0.5494, 0.5822, 0.2903], ["H", 0.7572, 0.5488, 0.9174], ["H", 0.4878, 0.4647, 0.8532], ["H", 0.58, 0.7971, 0.8423], ["H", 0.2935, 0.3155, 0.8908]]}, "structure_after_r2scan": {"lattice_angstrom": [[12.271, 0.0, 0.0], [-6.135, 10.627, 0.0], [0.0, 0.0, 25.451]], "sites_fractional": [["Mo", 0.1618, 0.7176, 0.0727], ["Te", 0.8283, 0.3825, 0.0026], ["Te", 0.8271, 0.3829, 0.144], ["Mo", 0.3292, 0.0503, 0.0725], ["Te", 0.9935, 0.7159, 0.0021], ["Te", 0.9934, 0.7158, 0.1427], ["Mo", 0.1601, 0.2185, 0.0728], ["Te", 0.8273, 0.8835, 0.002], ["Te", 0.8271, 0.8836, 0.1432], ["Mo", 0.3287, 0.5515, 0.073], ["Te", 0.995, 0.2184, 0.0017], ["Te", 0.9942, 0.2166, 0.1444], ["Mo", 0.4969, 0.8827, 0.0709], ["Te", 0.1607, 0.5497, 0.0026], ["Te", 0.1618, 0.5514, 0.1439], ["Mo", 0.4932, 0.3818, 0.0733], ["Te", 0.1612, 0.0509, 0.0023], ["Te", 0.1608, 0.0516, 0.142], ["Mo", 0.6599, 0.7173, 0.0729], ["Te", 0.3275, 0.3842, 0.0029], ["Te", 0.3274, 0.3841, 0.144], ["Mo", 0.8296, 0.0517, 0.0725], ["Te", 0.4945, 0.7152, 0.0009], ["Te", 0.4949, 0.7182, 0.1437], ["Mo", 0.6605, 0.217, 0.073], ["Te", 0.3282, 0.8834, 0.0014], ["Te", 0.333, 0.8832, 0.1418], ["Mo", 0.8268, 0.5487, 0.0729], ["Te", 0.4948, 0.2172, 0.0017], ["Te", 0.4937, 0.2156, 0.1442], ["Mo", 0.9935, 0.8828, 0.0725], ["Te", 0.6591, 0.5498, 0.0034], ["Te", 0.6604, 0.5502, 0.1437], ["Mo", 0.9944, 0.3827, 0.0736], ["Te", 0.6633, 0.0524, 0.0015], ["Te", 0.6611, 0.0492, 0.1427], ["O", 0.9189, 0.9011, 0.2773], ["Hf", 0.339, 0.2174, 0.7996], ["Mg", 0.6756, 0.2724, 0.367], ["Hf", 0.9647, 0.4993, 0.5396], ["O", 0.0331, 0.1465, 0.5057], ["O", 0.8808, 0.0332, 0.7394], ["O", 0.5026, 0.0595, 0.7347], ["O", 0.7815, 0.4404, 0.5113], ["O", 0.1975, 0.8291, 0.4331], ["O", 0.991, 0.2987, 0.79], ["O", 0.432, 0.1071, 0.6252], ["O", 0.3645, 0.3852, 0.7585], ["Mg", 0.7835, 0.0916, 0.3771], ["Hf", 0.6339, 0.9207, 0.4926], ["O", 0.4978, 0.9007, 0.433], ["Hf", 0.1603, 0.3388, 0.7582], ["Hf", 0.5208, 0.8937, 0.7577], ["O", 0.6323, 0.2414, 0.4423], ["O", 0.9224, 0.6924, 0.6826], ["O", 0.6328, 0.8903, 0.7062], ["O", 0.7139, 0.8132, 0.6296], ["Mg", 0.3922, 0.3452, 0.6842], ["O", 0.9694, 0.9909, 0.6598], ["Mg", 0.0583, 0.7898, 0.5299], ["Hf", 0.0357, 0.0115, 0.7424], ["O", 0.1474, 0.1693, 0.7877], ["Mg", 0.4811, 0.9918, 0.3657], ["O", 0.767, 0.4595, 0.3767], ["O", 0.5069, 0.2712, 0.3574], ["O", 0.7609, 0.4889, 0.8929], ["O", 0.4141, 0.3171, 0.592], ["O", 0.1986, 0.651, 0.6596], ["O", 0.0762, 0.6739, 0.5821], ["O", 0.0866, 0.4753, 0.4958], ["O", 0.2508, 0.927, 0.5421], ["O", 0.3807, 0.7976, 0.3376], ["Mg", 0.5179, 0.1992, 0.6891], ["O", 0.4681, 0.8823, 0.5378], ["O", 0.3621, 0.1756, 0.7211], ["Hf", 0.5318, 0.0284, 0.5941], ["O", 0.7211, 0.5667, 0.6129], ["O", 0.3018, 0.596, 0.5754], ["O", 0.5873, 0.4358, 0.4489], ["O", 0.1854, 0.8797, 0.2316], ["O", 0.4767, 0.5576, 0.3908], ["Hf", 0.7711, 0.749, 0.3215], ["O", 0.5247, 0.7566, 0.8122], ["Mg", 0.1844, 0.1972, 0.4529], ["O", 0.1116, 0.4366, 0.7073], ["Hf", 0.9406, 0.5668, 0.3332], ["Hf", 0.8054, 0.5601, 0.4457], ["Hf", 0.9946, 0.2779, 0.4834], ["Hf", 0.7996, 0.8292, 0.4437], ["Hf", 0.7325, 0.5542, 0.6939], ["Hf", 0.6937, 0.2445, 0.5132], ["O", 0.1759, 0.2477, 0.6895], ["Mg", 0.979, 0.978, 0.5341], ["O", 0.7475, 0.663, 0.4924], ["O", 0.9, 0.3765, 0.3104], ["O", 0.195, 0.444, 0.3318], ["O", 0.9579, 0.6837, 0.3941], ["O", 0.8769, 0.2992, 0.5351], ["Hf", 0.0736, 0.8707, 0.4045], ["O", 0.9795, 0.6325, 0.4862], ["O", 0.4857, 0.1187, 0.5229], ["O", 0.1966, 0.1525, 0.2965], ["Hf", 0.2782, 0.7463, 0.5858], ["Hf", 0.9181, 0.4019, 0.7526], ["O", 0.9225, 0.1691, 0.6278], ["Hf", 0.6832, 0.4423, 0.8241], ["O", 0.6751, 0.2684, 0.596], ["O", 0.3567, 0.3132, 0.8676], ["O", 0.3195, 0.1902, 0.4949], ["O", 0.0487, 0.5971, 0.7566], ["O", 0.145, 0.9197, 0.3314], ["O", 0.3188, 0.8237, 0.7562], ["Hf", 0.795, 0.9903, 0.6666], ["O", 0.1474, 0.0731, 0.5836], ["Hf", 0.3262, 0.1213, 0.5653], ["Mg", 0.5516, 0.7046, 0.6711], ["Hf", 0.232, 0.634, 0.7358], ["O", 0.6523, 0.0347, 0.8021], ["Hf", 0.7445, 0.7188, 0.5718], ["O", 0.5529, 0.6015, 0.551], ["O", 0.7328, 0.663, 0.3971], ["O", 0.6514, 0.1108, 0.3482], ["O", 0.7899, 0.565, 0.7712], ["Hf", 0.3758, 0.4655, 0.5779], ["O", 0.1829, 0.3484, 0.5894], ["O", 0.8412, 0.4389, 0.686], ["O", 0.3333, 0.279, 0.4007], ["O", 0.3895, 0.0357, 0.3066], ["Mg", 0.8305, 0.1326, 0.7787], ["Mg", 0.6101, 0.1685, 0.7955], ["O", 0.5821, 0.3782, 0.6819], ["O", 0.1428, 0.9371, 0.7002], ["O", 0.9054, 0.8865, 0.3756], ["O", 0.8849, 0.2495, 0.4226], ["O", 0.9829, 0.8795, 0.4721], ["Hf", 0.0275, 0.3444, 0.362], ["O", 0.5291, 0.2715, 0.8109], ["O", 0.4157, 0.512, 0.6517], ["Hf", 0.4821, 0.7412, 0.3855], ["Mg", 0.0255, 0.8165, 0.2682], ["O", 0.622, 0.5707, 0.2973], ["O", 0.2688, 0.5191, 0.7871], ["O", 0.1277, 0.3214, 0.4253], ["Hf", 0.0244, 0.0457, 0.3261], ["O", 0.585, 0.747, 0.4556], ["Mg", 0.2591, 0.8492, 0.2969], ["Mg", 0.1606, 0.4767, 0.6309], ["O", 0.8213, 0.2293, 0.7137], ["O", 0.9718, 0.8633, 0.7814], ["O", 0.4227, 0.6889, 0.7242], ["Mg", 0.1244, 0.6414, 0.4439], ["O", 0.6393, 0.7956, 0.3403], ["O", 0.9852, 0.4395, 0.6133], ["Mg", 0.2769, 0.5768, 0.4933], ["Mg", 0.2967, 0.4351, 0.3933], ["O", 0.2566, 0.7277, 0.5027], ["Hf", 0.5392, 0.5652, 0.4687], ["Hf", 0.3554, 0.9169, 0.4787], ["Mg", 0.0059, 0.5948, 0.656], ["O", 0.3026, 0.6183, 0.4148], ["Mg", 0.5843, 0.4673, 0.3636], ["Hf", 0.0901, 0.1795, 0.6234], ["Hf", 0.8261, 0.2708, 0.6372], ["O", 0.1142, 0.6761, 0.3037], ["O", 0.9379, 0.8166, 0.5742], ["O", 0.9498, 0.1548, 0.3367], ["Hf", 0.3041, 0.1331, 0.3476], ["Hf", 0.4633, 0.2392, 0.4419], ["Hf", 0.304, 0.983, 0.7363], ["O", 0.3586, 0.4705, 0.4919], ["O", 0.1341, 0.0661, 0.3956], ["Mg", 0.0106, 0.8569, 0.645], ["O", 0.7701, 0.3385, 0.8015], ["O", 0.7622, 0.9746, 0.4333], ["O", 0.5582, 0.521, 0.831], ["Mg", 0.2176, 0.6159, 0.343], ["O", 0.0452, 0.516, 0.3854], ["O", 0.6104, 0.6149, 0.7222], ["O", 0.6838, 0.0794, 0.5284], ["O", 0.8749, 0.6641, 0.2934], ["Hf", 0.4662, 0.5766, 0.773], ["O", 0.3788, 0.0543, 0.4155], ["O", 0.279, 0.0324, 0.8045], ["Mg", 0.9664, 0.7108, 0.7598], ["Mg", 0.6016, 0.384, 0.6038], ["O", 0.687, 0.0712, 0.6352], ["O", 0.7729, 0.881, 0.5231], ["O", 0.406, 0.8772, 0.6333], ["H", 0.2253, 0.9701, 0.2286], ["H", 0.4633, 0.0868, 0.2856], ["H", 0.8673, 0.3312, 0.278], ["H", 0.5463, 0.5732, 0.2897], ["H", 0.7903, 0.5657, 0.9123], ["H", 0.488, 0.4571, 0.8531], ["H", 0.5757, 0.7862, 0.8434], ["H", 0.2993, 0.311, 0.8938]]}, "definitions": "The barrier for holes is the channel's valence edge less the insulator's, and that for electrons is the insulator's conduction edge less the channel's. By our own rule, the glass's valence edge passes over one filled level for every 20 anions, which in oxides usually puts it 0.2 to 0.7 eV under the highest, and with nitrogen can put it further. Its conduction edge passes over up to as many empty levels that are spread over fewer than ten atoms.", "run_times": ["r²SCAN and HSE06 on the channel in our DFT code, 2 runs (3 to 12 atoms): 17 to 235 s each on 16 vCPUs (AMD EPYC, Intel Xeon).", "melt, quench and vibrations of the glass with PET-MAD, 6 runs (104 atoms): 1,534 to 2,556 s each on 4 vCPUs (AMD EPYC).", "r²SCAN relaxation of the glass in our DFT code, 6 runs (104 atoms): 89 to 651 s each on 16 vCPUs (AMD EPYC, Intel Xeon).", "levels of the glass in our DFT code, once with HSE06 and twice with dielectric-dependent PBE0, 6 runs (104 atoms): 507 to 1,567 s each on 16 vCPUs (AMD EPYC, Intel Xeon).", "melt and quench of the film with PET-MAD, 16 runs (160 atoms): 1,097 to 3,594 s each on 4 vCPUs (AMD EPYC, Intel Xeon).", "relaxation of the sheet on the film with PET-MAD and D3, 16 runs (196 atoms): 483 to 743 s each on 4 vCPUs (AMD EPYC).", "r²SCAN+rVV10 relaxation of the stack in our DFT code, 16 runs (196 atoms): 129 to 332 s each on 16 vCPUs (AMD EPYC, Intel Xeon)."]}